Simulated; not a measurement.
{"formula": "VRh3Zn2", "space_group": "P4/mmm", "property": "magnetic ordering temperature, exchange couplings and magnons", "method": {"name": "r²SCAN linear response, with a classical Monte Carlo", "program": "The DFT code and UppASD 6.0.2"}, "notes": ["The spins are turned slightly, with all the electrons free to relax, and the energy is mapped on E = −Σ J e·e over pairs of unit vectors, so a positive J favours parallel spins.", "The model leaves out anisotropy, which can hold a collinear order against a small gain.", "The Curie–Weiss temperature is much rougher than an ordering temperature, and can have the wrong sign where couplings compete.", "A coupling's neighbours are the number of such pairs that an atom of its first site has, on average.", "The remaining notes are on the crystal's structure and ground state.", "r²SCAN can give a metal moments that are too large, or that the real one lacks, and can choose the wrong order."], "caution": "Some of these results are doubtful; see the notes after them.", "values": {"neel_temperature_K": null, "mean_field_temperature_K": null, "curie_weiss_temperature_K": 174, "model_keeps_the_order": false, "magnon_bandwidth_meV": null, "mean_spins_with_what_they_induce_μB": {"V": 0.65}, "chief_couplings": [{"pair": "V–V", "distance_Å": 3.02, "neighbours": 2, "spins": "parallel", "J_meV": 21.7}, {"pair": "V–V", "distance_Å": 3.02, "neighbours": 2, "spins": "opposed", "J_meV": -1.5}, {"pair": "V–V", "distance_Å": 4.27, "neighbours": 4, "spins": "opposed", "J_meV": 1.2}, {"pair": "V–V", "distance_Å": 6.03, "neighbours": 2, "spins": "parallel", "J_meV": 2.7}, {"pair": "V–V", "distance_Å": 6.03, "neighbours": 2, "spins": "parallel", "J_meV": 0.6}, {"pair": "V–V", "distance_Å": 6.74, "neighbours": 4, "spins": "opposed", "J_meV": -0.7}, {"pair": "V–V", "distance_Å": 6.74, "neighbours": 4, "spins": "parallel", "J_meV": -0.2}, {"pair": "V–V", "distance_Å": 9.83, "neighbours": 8, "spins": "opposed", "J_meV": -0.17}]}, "structure": {"cell": {"a": 3.016, "c": 8.851}, "sites": [["V", "1a", 0, 0, 0], ["Rh", "1d", 0.5, 0.5, 0.5], ["Rh", "2h", 0.5, 0.5, 0.162], ["Zn", "2g", 0, 0, 0.3375]], "relaxed_in": "r²SCAN", "starting_structure": "a calculated one from the Alexandria database"}, "ground_state": {"method": "r²SCAN", "program": "dft", "energy_above_hull_meV_per_atom": 38, "magnetic_order": "antiferromagnetic", "kind_of_order_is_decided_in_this_method": false}, "notes_on_the_results": {"notes": ["With all its spins parallel, the crystal lies 3.2 meV per spin above this order in r²SCAN, which is far more than in the model. So its spins don't follow the model, and none of these values can be relied on.", "In this calculation it is a metal.", "All of one atom's couplings add up to: V +50.4 meV. In such a sum each counts as positive where it favours this order. The model fades them out between 12 and 24 Å, and each sum is of the faded ones, though the chief couplings are given whole. Pairs that the crystal's symmetry relates have different couplings in this order, which no Heisenberg model on a rigid lattice would give. One cause may be that the order strains the cell, so that the pairs' lengths differ from those listed by up to 0.17 Å. The couplings are therefore averaged, and then add up to: V +1.37 meV. In the model, parallel spins lie 22 meV per spin below this order, with the structure held.", "Cooled in UppASD, the model ends in another collinear order, 24 meV per spin below this order. That gain is 97.2% of the cooled state's energy. In that state the V–V pairs at 3.02 Å that are opposed in this order have a mean cosine of +1.00, and the V–V pairs at 4.27 Å that are opposed in this order have a mean cosine of +1.00. That is for the averaged couplings. With those that were calculated, a small turn lowers this order's energy.", "In a classical Monte Carlo (UppASD) the cooled state orders at 118 K, against 192 K in mean field. Since that state isn't the collinear order that was calculated, neither of its temperatures is given as a value. Couplings from small turns may not hold so far from the calculated order, so they suggest only that turning some spins would lower it. Moments this small change their size as they turn, which the model leaves out, so the temperatures may be wrong by a factor of two or more.", "The response is on a k-mesh of 576 points, with a smearing of 0.1 eV.", "A metal's distant couplings converge slowly. In our test on 142 metals of up to 16 atoms, by the force theorem, a k-mesh 1.5 times as fine, with the couplings faded out by 36 Å, changed the mean-field temperature by a median 1%. It changed those stiffnesses and magnon speeds that we would give as values by a median 3%, and one in ten by over 14%, and it reversed the order's stability against small turns in 9 of the metals.", "The remaining notes are on the crystal's structure and ground state.", "The crystal lies 38 meV per atom above another structure of this formula, one built by analogy with a form of Rh₃Zn₂Si, in space group Cmmm.", "The magnetic order is undecided, since the lowest states are too close to rank with confidence.", "In its magnetic order, a distortion strains the crystal by up to 2.8%, which is averaged out in the structure that is given."]}, "run_times": {"this_property": ["r²SCAN single point (12 atoms, 135 k-points, spin-polarised, light settings): 17 s on 4 vCPUs (AMD EPYC).", "r²SCAN single point with exchange couplings (12 atoms, 576 k-points, spin-polarised): 5.4 min on 16 vCPUs (Intel Xeon).", "UppASD, classical Heisenberg Monte Carlo temperature scan with the model's ground state (2 spins and 734 couplings per cell, supercells of some thousands of spins): 6.1 min on 2 vCPUs (AMD EPYC).", "Together these used 1.7 vCPU-hours."]}}